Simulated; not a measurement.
{"formula": "C15H12ClN5O", "space_group": "P2_1", "property": "orbital make-up of the electronic states", "method": {"name": "r²SCAN+rVV10, with Löwdin's projections of the states", "program": "our DFT code", "known_error": "In our tests on 61 crystals, our DFT code and VASP agreed within 0.05 eV on a centre and 1 point on a share nine times in ten, but another choice of orbitals often changes a share by 10 to 60% of itself, and typically moves a centre by 0.1 eV, or by 0.3 for an early metal's d and 0.7 for a metal's p."}, "notes": ["Our DFT code projects the states on free atoms' orbitals, made orthogonal by Löwdin's method, and our own script averages over energy, so counts and shares are approximate.", "A shell's centre is the mean energy of the middle 80% of its filled states, over all its element's atoms, and its marks are the means around their 10% and 90% points. Its count includes its share of the bonds, so a formally empty shell has one too.", "Energies are from the valence-band top, and states are counted down to −12 eV. A shell may have gaps between its marks, so its centre is a mean and needn't be a level. Weight in a distant band can pull a mark far out, and the centre too.", "The shares of the highest filled and the lowest empty state are means over any states that are degenerate with them. Those within 0.3 eV can differ, since a flatter band nearby can outweigh that state.", "The rest of the states lies in shells that aren't named, such as most elements' outer s, or in no orbital, as between the atoms.", "The remaining notes are on the crystal's structure and ground state.", "In a crystal of molecules, the gap in r²SCAN+rVV10 was typically 35 to 45% narrower than by G₀W₀ in our tests."], "caution": "Some of these results are doubtful; see the notes after them.", "structure": {"cell": {"a": 4.598, "b": 11.402, "c": 13.06, "beta": 95.18}, "sites": [["C", "2a", 0.0115, 0, 0.4704], ["C", "2a", 0.0019, 0.8729, 0.8362], ["C", "2a", 0.0301, 0.631, 0.6742], ["C", "2a", 0.0903, 0.0312, 0.3744], ["C", "2a", 0.1371, 0.3188, 0.0735], ["C", "2a", 0.1869, 0.5676, 0.4792], ["C", "2a", 0.2261, 0.7, 0.626], ["C", "2a", 0.2728, 0.5299, 0.3797], ["C", "2a", 0.2744, 0.7843, 0.0648], ["C", "2a", 0.3016, 0.668, 0.5293], ["C", "2a", 0.2741, 0.2866, 0.7829], ["C", "2a", 0.349, 0.8925, 0.1095], ["C", "2a", 0.3501, 0.1797, 0.8273], ["C", "2a", 0.4201, 0.6797, 0.0947], ["C", "2a", 0.4216, 0.391, 0.8144], ["H", "2a", 0.0254, 0.1542, 0.2494], ["H", "2a", 0.0982, 0.9213, 0.5083], ["H", "2a", 0.0945, 0.2913, 0.7232], ["H", "2a", 0.2229, 0.3894, 0.0282], ["H", "2a", 0.2428, 0.977, 0.3368], ["H", "2a", 0.238, 0.9731, 0.0851], ["H", "2a", 0.2355, 0.0996, 0.8043], ["H", "2a", 0.3208, 0.263, 0.1003], ["H", "2a", 0.3163, 0.7788, 0.6627], ["H", "2a", 0.4072, 0.4278, 0.2218], ["H", "2a", 0.3498, 0.4728, 0.7783], ["H", "2a", 0.493, 0.5501, 0.3594], ["O", "2a", 0.2656, 0.8675, 0.8291], ["N", "2a", 0.0708, 0.7499, 0.9889], ["N", "2a", 0.0922, 0.6334, 0.9721], ["N", "2a", 0.0894, 0.4708, 0.3203], ["N", "2a", 0.189, 0.4267, 0.2333], ["N", "2a", 0.2987, 0.5902, 0.0351], ["Cl", "2a", 0.4637, 0.2586, 0.5317]], "relaxed_in": "r²SCAN+rVV10", "starting_structure": "a measured one from the Crystallography Open Database"}, "values": {"filled_shells": {"C 2p": {"electrons_per_atom": 2.8, "centre_eV": -4.85, "lower_mark_eV": -9.4, "upper_mark_eV": -0.8}, "H 1s": {"electrons_per_atom": 0.7, "centre_eV": -5.87, "lower_mark_eV": -10.0, "upper_mark_eV": -2.9}, "O 2p": {"electrons_per_atom": 4.7, "centre_eV": -3.44, "lower_mark_eV": -7.2, "upper_mark_eV": -0.9}, "N 2p": {"electrons_per_atom": 3.3, "centre_eV": -4.73, "lower_mark_eV": -10.3, "upper_mark_eV": -0.7}, "Cl 3p": {"electrons_per_atom": 5.1, "centre_eV": -3.1, "lower_mark_eV": -6.3, "upper_mark_eV": -1.2}}, "shares_within_0.3_eV_of_the_valence_band_top_percent": {"C 2p": 61, "N 2p": 28, "O 2p": 5, "Cl 3p": 4, "H 1s": 1, "the rest": 1}, "shares_within_0.3_eV_of_the_conduction_band_bottom_percent": {"C 2p": 67, "N 2p": 22, "O 2p": 4, "H 1s": 1, "Cl 3p": 1, "the rest": 5}, "shares_of_the_highest_filled_state_percent": {"C 2p": 58, "N 2p": 22, "Cl 3p": 13, "O 2p": 5, "H 1s": 1, "the rest": 1}, "shares_of_the_lowest_empty_state_percent": {"C 2p": 68, "N 2p": 21, "O 2p": 4, "H 1s": 1, "the rest": 5}}, "ground_state": {"method": "r²SCAN+rVV10", "program": "our DFT code", "energy_above_hull_meV_per_atom": 305, "magnetic_order": "none"}, "notes_on_the_results": {"notes": ["What a shell has below the lowest energy that is counted, as in the 2s bands of N, O and F, is left out, so its count can be short. That limit may run through a band here, so the marks and centres of N 2p may depend on it.", "The remaining notes are on the crystal's structure and ground state.", "Its volume ends 6% smaller than in the measured structure from which it began. The calculation leaves out thermal and zero-point expansion."]}, "run_times": {"this_property": ["Our DFT code, r²SCAN+rVV10 single point with density of states (68 atoms, 54 k-points, 300-point k-mesh for the density of states): 4.0 min on 16 vCPUs (AMD EPYC)."]}}